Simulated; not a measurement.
{"formula": "LiTaO3", "space_group": "Pnma", "property": "point defect", "of": {"defect": "Ta vacancy"}, "method": {"name": "HSE06 supercell at one k-point, with the atoms held where r²SCAN left them after a search in PBEsol, and corrected for its size", "program": "VASP 6.6.1, with our DFT code for the band gap and the permittivities, and pydefect 0.10.1 for the correction"}, "notes": ["Charges from +3 to −5 were calculated, in a supercell of 80 atoms whose images lie 9.9 Å apart. There, at one mean-value k-point, away from Γ, VASP relaxed 76 defect structures with PBEsol, and then, with r²SCAN, the best at each charge that the defect held. A relaxation stops, often at its first step in the second functional, once it is predicted to gain under 4 meV more in the first or 8 meV in the second, and that gain is counted. One that runs out of steps may have up to 50 meV left. The size correction (after Kumagai and Oba) uses a static permittivity of 19 to 76 by axis.", "In such a compound of Ta, HSE06's gap may be too wide as well as too narrow, and the levels' depths err with it.", "The remaining notes are on the crystal's structure and ground state.", "In a wide-gap oxide of Ti, V, Nb, Ta, Mo or W, the gap in r²SCAN is typically 0 to 15% below the measured edge of absorption, by our tests."], "caution": "Some of these results are doubtful; see the notes after them.", "values": {"host_band_gap_eV": 4.24, "stable_charges": null, "transition_levels": [{"charges": "+2/0", "above_valence_band_eV": null, "below_conduction_band_eV": null}, {"charges": "0/-1", "above_valence_band_eV": 1.54, "below_conduction_band_eV": 2.7}, {"charges": "-1/-5", "above_valence_band_eV": 1.96, "below_conduction_band_eV": 2.28}]}, "structure": {"cell": {"a": 5.076, "b": 8.499, "c": 4.702}, "sites": [["Li", "4a", 0, 0, 0], ["Ta", "4c", 0.0564, 0.25, 0.4431], ["O", "4c", 0.3917, 0.25, 0.6924], ["O", "8d", 0.2022, 0.6023, 0.7068]], "relaxed_in": "r²SCAN", "starting_structure": "a calculated one from the Materials Project"}, "ground_state": {"method": "r²SCAN", "program": "our DFT code", "energy_above_hull_meV_per_atom": 111, "magnetic_order": "none"}, "notes_on_the_results": {"notes": ["VASP then ran HSE06 on nine of the defect's structures and on the perfect cell, with the atoms held. Those are the states that were stable in r²SCAN or might become so, and the hybrid hasn't tested any other charge. The valence-band top is the perfect cell's highest level, moved by r²SCAN's step from its k-point to the true top, and the gap of 4.2 eV is HSE06's by our DFT code. These values leave out spin–orbit coupling, which hardly changes the ground state's gap.", "The study in r²SCAN has these doubts. The closed shell at a charge of +1 came out unstable beside a stable open one, from whose structure it wasn't started. So a lower form or spin of it may have been missed, and its energy and levels aren't settled. The hybrid ran only on its structures, so a level beside a charge of +1 isn't settled here either.", "As the Fermi level rises through the gap, the defect's charge seems to go from +2 to 0, then −1, then −5. (+2/0) isn't settled, and came out 1.31 eV above the valence-band top and 2.93 eV below the conduction-band bottom. It takes more than one electron at once (negative U), and there the charge +1 lies 0.14 eV higher. (0/−1) lies 1.54 eV above the valence-band top and 2.70 eV below the conduction-band bottom. (−1/−5) lies 1.96 eV above the valence-band top and 2.28 eV below the conduction-band bottom. It takes more than one electron at once (negative U), and there the charge −2 lies 0.82 eV higher, −3 lies 0.16 eV higher and −4 lies 0.17 eV higher.", "Counting from the valence-band top, the study from r²SCAN's energies, in the same gap, has (+2/0) at 1.15 eV; (0/−1) at 1.58 eV; (−1/−5) at 1.85 eV. Not all of that study's levels are settled.", "At a charge of −5, one Li atom nearby moves 3.1 Å, into the empty site, and then has 5 O at 1.87 to 2.25 Å. At a charge of −1, one O atom nearby moves 1.8 Å, into the empty site, and then has 2 O at 1.47 Å. At a charge of 0, with one unpaired electron and 74% of the atoms' spin on two O, one O atom nearby moves 1.8 Å, into the empty site, and then has 2 O at 1.35 to 1.38 Å. At a charge of +2, with one unpaired electron and 93% of the atoms' spin on three O, one O atom nearby moves 1.5 Å towards the site, and then has 2 O at 1.35 Å, while 2 other O atoms move 0.8 to 0.9 Å away from the site, and 5 atoms have between them formed 3 O–O bonds of 1.34 to 1.50 Å.", "At a charge of 0, HSE06 leaves a force of 1.1 eV/Å, net of any in the perfect cell, on an atom, so that state might gain up to some tenths of an eV by relaxing.", "At a charge of −3 or above, the vacancy's holes can bond the anions around it in many ways. So further starting structures brought those anions together, or moved one towards the empty site. The most promising new structures, if any, were also relaxed in r²SCAN, and count where it finds them clearly lower. A still lower one isn't ruled out. At a charge of −5 the correction for the cell's size is 2.6 eV. It takes the charge as a point, and hasn't been tested here at so high a charge, so what rests on that state is less sure than usual.", "At a charge of −5 it has in effect become Li on Ta's site beside a vacancy of Li. No barrier to that change was calculated, so a plain vacancy may persist, with other levels. Only the nearest neighbours are listed, so longer bonds may be left out.", "The remaining notes are on the crystal's structure and ground state.", "The crystal lies 111 meV per atom above another structure of this formula, a measured one (COD 2101846) in space group R3c."], "on_the_method": {"known_error": "This sort of defect wasn't checked systematically, but donors' levels deeper than 0.1 eV were 0.3 eV from measured ones on average, and anion vacancies' 0.5 eV."}}, "run_times": {"this_property": ["Our DFT code, r²SCAN single point (20 atoms, 48 k-points): 11 s on 4 vCPUs (AMD EPYC).", "Our DFT code, HSE06 single point (20 atoms, 32 k-points): 26 s on 16 vCPUs (AMD EPYC).", "Our DFT code, r²SCAN single point with band energies (20 atoms, 108 k-points, bands at 4 k-points): 16 s on 4 vCPUs (Intel Xeon Platinum 8488C).", "Our DFT code, r²SCAN DFPT Γ-point phonons, permittivity and Born charges with their ground state (20 atoms, 48 k-points, 192-point k-mesh for the field's response in a reduced basis): 4.0 min on 16 vCPUs (AMD EPYC).", "pydefect, finite-size charge corrections, 91 runs: 2 to 4 s each on 4 vCPUs, summing to 3.9 min.", "Its runs, timed or not, include those on the perfect crystal, and the semilocal search for the defect's structures."]}}